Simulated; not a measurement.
{"formula": "GdAg2FeO4", "space_group": "P-3m1", "property": "Bader charges", "method": {"name": "r²SCAN+U (U = 2.5 eV on Fe), with Bader's analysis of the density", "program": "our DFT code", "known_error": "In our tests on over 100 crystals, our DFT code's and VASP's mean charges of an element differed by 0.01 e in the median, and by about 0.3 e at most, in perchlorates, where our DFT code's match a calculation with all the electrons."}, "notes": ["Sites are numbered by element in the order of the structure's list, and are given only where an element's atoms differ by 0.05 e or more.", "A Bader charge is not an oxidation state: in a salt it's usually smaller, and in an alloy it also counts how the atoms share the space.", "Our own script averages the atoms' charges, and gives any maximum of the density on a bond between two like atoms of a non-metal or metalloid to those atoms.", "The remaining notes are on the crystal's structure and ground state.", "In our tests on oxides, the gap in r²SCAN with a U missed measured ones by 0.5 eV on average, and was about as often too wide as too narrow.", "r²SCAN+U can choose the wrong magnetic order, or give one to a crystal that really has none."], "caution": "The crystal's structure or ground state is in some doubt; see the notes after the results.", "values": {"mean_charges_e": {"Ag": 0.51, "Gd": 2.07, "Fe": 1.91, "O": -1.25}, "charges_of_unlike_sites_e": {"O1": -1.3, "O2": -1.2}, "mean_basin_volumes_Å3": {"Ag": 21.6, "Gd": 13.7, "Fe": 9.0, "O": 13.3}}, "structure": {"cell": {"a": 3.327, "c": 12.442}, "sites": [["Ag", "2d", "1/3", "2/3", 0.2611], ["Gd", "1a", 0, 0, 0], ["Fe", "1b", 0, 0, 0.5], ["O", "2d", "1/3", "2/3", 0.095], ["O", "2d", "1/3", "2/3", 0.4274]], "relaxed_in": "r²SCAN+U (U = 2.5 eV on Fe)", "starting_structure": "a calculated one from the Open Quantum Materials Database"}, "ground_state": {"method": "r²SCAN+U", "program": "our DFT code", "energy_above_hull_meV_per_atom": 146, "magnetic_order": "antiferromagnetic"}, "notes_on_the_results": {"notes": ["The remaining notes are on the crystal's structure and ground state.", "A non-collinear magnetic order, of which none was calculated, is likely to be lower.", "In its magnetic order, a distortion shifts atoms by up to 0.02 Å, which is averaged out in the structure that is given."]}, "run_times": {"this_property": ["Our DFT code, r²SCAN+U single point with Bader charges (32 atoms, 108 k-points, spin-polarised): 2.7 min on 16 vCPUs (Intel Xeon)."]}}